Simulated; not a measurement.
{"material": "amorphous SiO₂/largely crystalline HfO₂ with an oxide layer of 75% Gd and 25% In", "family": "dipole layers between amorphous silica and largely crystalline hafnia", "design": {"dopant": "Gd", "codopant": "In", "share": 25}, "added_cations_1e14_per_cm2": {"Gd": 5.44, "In": 1.81}, "method": "Learned potentials made this structure. NEP89 quenched the two films, and PET-MAD relaxed them, and then, with every mass set to 25 u, melted the middle of the stack at 5000 K, held it at 3200 K for 4.5 ps, cooled it to 1400 K in 9 ps and then to 100 K, and relaxed it. r²SCAN in VASP at 420 eV (PAW, Γ point, dipole correction) then relaxed it for up to 12 steps, towards 0.12 eV/Å. Atoms tagged 0 stayed where the potentials put them, and those tagged 2 moved as one body. A threshold shift is the vacuum step of a blank, which is the same stack with a layer of HfO₂, less this stack's. The learned potential is poor for open 4f shells, so it melted Y in place of Gd, and only the DFT relaxation tells the two apart. There Gd is trivalent, with its 4f electrons held in the core, so their levels are left out of the gap. Our DFT code has no PAW file of Eu, Gd or Yb with 4f in the core, so VASP calculated these cells. The undoped ones are our DFT code's.", "check_against_measurements": "This method missed its check: for six elements, differences between mean shifts were 0.32 V off, where 0.25 was allowed and predicting no change gives 0.44. That supports a large change's direction, and not its size. The other quantities are unchecked. Measured with Gd alone, in other stacks: about −0.35 V from a cap of unknown dose, though +0.11 V without the gate's silicon overlayer (Caraveo-Frescas et al., Applied Physics Letters, 2012). No measured shift was compared for In.", "limits": "There is no silicon channel, gate metal or fixed charge, and the layer was put at the interface by hand. The potentials have no explicit long-range electrostatics. PET-MAD's energies favour large dipoles more than r²SCAN's do, so it probably exaggerates differences between layers. The slab's free faces can set its gap. The melt's height is fixed by an assumed volume for each oxide, which the added thickness mostly repeats.", "note": "This is one small glass. Its step scatters from glass to glass by 0.6 to 1.2 V, depending on the layer, so only the mean of many is a prediction. A state's shares are of its weight inside VASP's PAW spheres, and another division would give other shares.", "zero_of_the_shifts": "The blank only adds HfO₂ to HfO₂, which should shift nothing, yet its vacuum step lies 0.26 ± 0.05 V from that of the stack with no layer, for an unknown cause. So the zero of these shifts is unsure by about that much, and those from the blank were mostly more negative than the measured ones.", "threshold_shift_of_all_cells_V": {"mean": -0.324, "standard_error": 0.075, "cells": 127, "mean_from_the_stack_with_no_layer": -0.064}, "r2SCAN": {"vacuum_step_hafnia_less_silica_eV": -1.536, "slab_gap_eV": 3.869, "highest_filled_state_shares": {"O": 0.86, "Si": 0.0, "Hf": 0.05, "In": 0.01, "Gd": 0.08}, "lowest_empty_state_shares": {"O": 0.14, "Si": 0.0, "Hf": 0.86, "In": 0.0, "Gd": 0.0}, "threshold_shift_V": -0.013, "largest_force_left_eV_per_angstrom": 0.252, "dopants": {"Gd": {"effective_coordination_number": 5.21, "oxygen_bond_angstrom": 2.283, "share_of_its_oxygens_on_Si": 0.31, "share_of_its_oxygens_on_Hf": 0.77}, "In": {"effective_coordination_number": 4.33, "oxygen_bond_angstrom": 2.112, "share_of_its_oxygens_on_Si": 0.38, "share_of_its_oxygens_on_Hf": 0.25}}, "Si_O_Si_bridges": 40, "oxygens_on_one_Si": 16, "O_O_bonds": 0}, "structure_from_the_learned_potentials": {"cell_angstrom": [10.5, 10.5, 29.0], "elements": "O O Si O O O O O O O Si O O O Si Si O O Si Si O O Si Si O O Si O Si Si O Si Si Si Si Si O Si Si O Si O Si O O O O O Si O O O O O O Si O O O O O O O Si O O Si O O O O O Hf O O Hf O O O O O Hf Hf Hf O Hf O O O O Hf O O O Hf O O Hf Hf O O O O O O O Hf O O O Hf Hf Hf O O O O O O O O Hf O O O Hf Hf Hf O Hf O Hf O O Hf O O O O Hf Hf Hf O O In Gd O O Gd O O In O O Gd O O Gd O Gd O Gd O O", "tags": "01011101001011010000100101111100011100000000010100001111011111011111100021121221221111222221221111221121121221112112212122112112122221121122122111111111111111111111", "positions_angstrom": [[8.918, 8.432, 8.444], [1.228, 7.845, 11.762], [9.775, 1.052, 7.21], [7.411, 0.032, 11.042], [9.786, 6.719, 10.433], [5.104, 1.128, 11.033], [4.837, 8.443, 8.042], [9.762, 6.696, 13.153], [6.283, 1.078, 8.658], [0.777, 1.049, 6.623], [6.934, 9.122, 11.803], [5.702, 6.305, 5.613], [1.329, 10.377, 10.65], [4.832, 6.808, 10.046], [7.134, 6.383, 6.485], [0.594, 9.305, 11.642], [3.78, 4.45, 5.358], [2.109, 9.531, 5.498], [1.842, 8.138, 6.339], [5.511, 2.351, 8.012], [7.652, 9.326, 13.246], [2.535, 3.349, 7.312], [4.111, 5.93, 6.009], [7.776, 4.044, 10.434], [6.579, 3.515, 7.789], [9.648, 9.227, 10.922], [0.496, 1.172, 10.018], [3.941, 5.163, 11.84], [3.982, 8.353, 16.186], [8.936, 8.05, 10.03], [4.159, 5.885, 7.633], [8.142, 3.76, 7.511], [2.794, 3.078, 8.881], [2.002, 1.228, 18.611], [2.52, 4.502, 11.406], [0.175, 6.55, 11.822], [8.94, 2.442, 6.91], [2.239, 0.499, 6.196], [9.228, 8.556, 6.853], [8.087, 7.658, 6.084], [5.133, 6.892, 8.476], [8.111, 5.044, 6.486], [3.501, 2.99, 6.047], [4.367, 2.756, 9.08], [4.866, 2.257, 6.538], [10.353, 1.709, 11.404], [2.849, 6.98, 5.69], [6.3, 4.768, 10.418], [3.508, 9.333, 8.371], [3.264, 0.193, 7.477], [6.653, 6.576, 8.028], [2.259, 8.384, 7.908], [7.454, 8.015, 10.708], [1.19, 5.306, 11.854], [9.238, 10.324, 15.063], [4.252, 10.281, 11.336], [0.204, 7.961, 6.396], [2.486, 4.376, 9.79], [7.398, 2.48, 10.596], [6.12, 6.458, 12.467], [5.31, 9.184, 11.935], [1.258, 1.21, 17.177], [8.663, 4.085, 9.022], [6.544, 1.184, 10.296], [3.651, 9.722, 9.936], [8.548, 4.514, 11.74], [5.329, 5.806, 11.233], [1.757, 1.968, 9.405], [9.861, 2.289, 19.284], [9.102, 10.183, 6.601], [2.8, 1.732, 5.265], [9.939, 0.973, 8.83], [10.423, 7.921, 23.308], [10.376, 2.091, 13.93], [7.248, 1.125, 16.66], [6.922, 2.673, 23.311], [8.589, 4.904, 20.035], [1.676, 3.966, 23.683], [3.423, 1.198, 21.921], [5.223, 9.97, 20.014], [10.421, 9.172, 21.725], [3.423, 2.672, 23.309], [3.348, 9.274, 19.473], [10.456, 4.087, 19.574], [3.464, 4.955, 17.78], [8.232, 6.217, 18.095], [8.673, 1.527, 23.735], [3.423, 6.448, 21.923], [6.924, 6.448, 21.923], [8.671, 9.216, 23.683], [8.673, 5.335, 22.21], [6.889, 9.782, 18.001], [10.424, 6.45, 21.919], [1.672, 1.525, 23.733], [1.507, 1.47, 12.768], [9.442, 2.507, 16.674], [0.757, 7.566, 16.113], [0.668, 2.68, 15.692], [3.423, 7.922, 23.31], [5.172, 1.526, 23.734], [1.588, 0.103, 19.842], [10.273, 5.397, 18.002], [10.422, 1.199, 21.922], [9.968, 9.881, 17.768], [3.872, 8.289, 17.842], [5.173, 6.776, 23.735], [6.726, 3.784, 19.577], [6.922, 9.171, 21.726], [10.422, 3.923, 21.728], [3.472, 0.499, 18.355], [7.072, 8.794, 19.658], [8.818, 1.115, 18.075], [6.924, 7.92, 23.31], [6.607, 7.092, 18.85], [8.353, 7.258, 16.37], [5.168, 3.966, 23.683], [8.669, 3.968, 23.685], [1.602, 4.415, 15.703], [6.923, 1.198, 21.923], [4.923, 2.713, 19.103], [8.675, 6.775, 23.735], [5.173, 0.085, 22.21], [7.194, 1.881, 19.092], [1.993, 2.707, 19.226], [3.422, 3.922, 21.725], [3.51, 4.102, 19.542], [5.603, 1.079, 17.989], [1.671, 0.086, 22.208], [1.715, 5.159, 20.039], [5.172, 5.336, 22.21], [5.172, 9.216, 23.683], [8.671, 0.087, 22.21], [6.922, 3.921, 21.727], [7.45, 1.784, 13.86], [10.356, 9.053, 19.56], [1.671, 9.216, 23.681], [5.915, 4.463, 14.724], [5.205, 5.061, 20.152], [3.423, 9.17, 21.726], [10.423, 2.672, 23.311], [8.863, 0.688, 13.277], [1.672, 5.336, 22.21], [1.671, 6.775, 23.735], [4.842, 1.946, 16.296], [9.998, 6.271, 15.188], [7.502, 9.264, 15.843], [2.184, 1.523, 14.708], [7.191, 4.477, 17.764], [4.145, 0.536, 14.763], [1.632, 8.055, 19.268], [8.789, 4.678, 14.917], [7.5, 5.245, 13.36], [3.274, 0.208, 12.573], [8.97, 7.689, 19.438], [1.799, 6.407, 17.684], [8.702, 10.263, 20.075], [2.434, 3.074, 12.158], [3.982, 4.702, 15.64], [5.306, 9.163, 15.636], [7.384, 3.088, 15.656], [0.483, 10.05, 13.086], [0.696, 9.72, 15.799], [3.686, 6.839, 15.749], [2.879, 9.454, 15.658]]}, "structure_after_r2SCAN": {"cell_angstrom": [10.5, 10.5, 29.0], "elements": "O O Si O O O O O O O Si O O O Si Si O O Si Si O O Si Si O O Si O Si Si O Si Si Si Si Si O Si Si O Si O Si O O O O O Si O O O O O O Si O O O O O O O Si O O Si O O O O O Hf O O Hf O O O O O Hf Hf Hf O Hf O O O O Hf O O O Hf O O Hf Hf O O O O O O O Hf O O O Hf Hf Hf O O O O O O O O Hf O O O Hf Hf Hf O Hf O Hf O O Hf O O O O Hf Hf Hf O O In Gd O O Gd O O In O O Gd O O Gd O Gd O Gd O O", "tags": "01011101001011010000100101111100011100000000010100001111011111011111100021121221221111222221221111221121121221112112212122112112122221121122122111111111111111111111", "positions_angstrom": [[8.918, 8.432, 8.444], [1.327, 7.69, 11.569], [9.775, 1.052, 7.21], [7.454, -0.106, 10.911], [9.83, 6.638, 10.327], [5.222, 1.115, 11.055], [4.837, 8.443, 8.042], [9.856, 6.632, 13.076], [6.283, 1.078, 8.658], [0.777, 1.049, 6.623], [6.948, 8.99, 11.694], [5.702, 6.305, 5.613], [1.303, 10.124, 10.284], [4.873, 6.745, 10.053], [7.134, 6.383, 6.485], [0.736, 9.168, 11.466], [3.78, 4.45, 5.358], [2.109, 9.531, 5.498], [1.842, 8.138, 6.339], [5.511, 2.351, 8.012], [7.696, 9.138, 13.102], [2.535, 3.349, 7.312], [4.111, 5.93, 6.009], [7.829, 3.993, 10.442], [6.579, 3.515, 7.789], [9.659, 9.091, 11.016], [0.566, 1.053, 9.948], [3.97, 5.151, 11.887], [4.125, 8.068, 15.777], [8.962, 7.973, 10.0], [4.159, 5.885, 7.633], [8.142, 3.76, 7.511], [2.794, 3.078, 8.881], [2.223, 0.836, 18.235], [2.576, 4.483, 11.356], [0.215, 6.446, 11.718], [8.94, 2.442, 6.91], [2.239, 0.499, 6.196], [9.228, 8.556, 6.853], [8.087, 7.658, 6.084], [5.133, 6.892, 8.476], [8.111, 5.044, 6.486], [3.501, 2.99, 6.047], [4.367, 2.756, 9.08], [4.866, 2.257, 6.538], [10.481, 1.482, 11.395], [2.849, 6.98, 5.69], [6.324, 4.667, 10.496], [3.508, 9.333, 8.371], [3.264, 0.193, 7.477], [6.653, 6.576, 8.028], [2.259, 8.384, 7.908], [7.457, 7.889, 10.605], [1.211, 5.191, 11.839], [9.42, 10.004, 14.735], [4.347, 10.271, 11.258], [0.204, 7.961, 6.396], [2.526, 4.422, 9.739], [7.533, 2.403, 10.579], [6.188, 6.446, 12.473], [5.336, 9.135, 11.883], [1.429, 0.85, 16.826], [8.663, 4.085, 9.022], [6.643, 1.143, 10.27], [3.709, 9.744, 9.9], [8.662, 4.504, 11.686], [5.378, 5.765, 11.259], [1.798, 1.948, 9.433], [10.159, 1.877, 19.017], [9.102, 10.183, 6.601], [2.8, 1.732, 5.265], [9.939, 0.973, 8.83], [10.646, 7.498, 22.906], [10.564, 1.794, 13.897], [7.558, 0.676, 16.395], [7.145, 2.25, 22.909], [8.812, 4.496, 19.671], [1.898, 3.543, 23.281], [3.645, 0.774, 21.519], [5.418, 9.596, 19.659], [10.644, 8.749, 21.323], [3.646, 2.248, 22.907], [3.559, 8.906, 19.093], [10.68, 3.704, 19.214], [3.668, 4.459, 17.293], [8.443, 5.808, 17.731], [8.896, 1.104, 23.333], [3.645, 6.025, 21.521], [7.147, 6.024, 21.521], [8.894, 8.793, 23.281], [8.896, 4.912, 21.808], [6.944, 9.322, 17.664], [10.646, 6.027, 21.517], [1.894, 1.102, 23.331], [1.692, 1.423, 12.736], [9.631, 2.251, 16.492], [0.968, 7.272, 15.912], [0.836, 2.484, 15.555], [3.646, 7.498, 22.908], [5.395, 1.102, 23.332], [1.816, -0.278, 19.458], [10.479, 5.015, 17.669], [10.645, 0.776, 21.52], [10.151, 9.514, 17.43], [3.97, 7.924, 17.43], [5.396, 6.352, 23.333], [6.933, 3.386, 19.226], [7.145, 8.748, 21.324], [10.645, 3.499, 21.326], [3.692, 0.119, 17.955], [7.299, 8.366, 19.283], [9.091, 0.765, 17.791], [7.147, 7.497, 22.908], [6.824, 6.666, 18.51], [8.573, 6.867, 16.06], [5.391, 3.543, 23.282], [8.892, 3.544, 23.283], [1.514, 4.348, 15.365], [7.146, 0.775, 21.521], [5.159, 2.289, 18.828], [8.898, 6.352, 23.333], [5.395, -0.338, 21.808], [7.445, 1.495, 18.772], [2.241, 2.332, 18.804], [3.645, 3.498, 21.323], [3.754, 3.699, 19.106], [5.882, 0.666, 17.708], [1.894, -0.337, 21.806], [1.959, 4.754, 19.645], [5.395, 4.913, 21.809], [5.395, 8.792, 23.281], [8.894, -0.336, 21.808], [7.145, 3.497, 21.325], [7.62, 1.49, 13.553], [10.567, 8.651, 19.188], [1.894, 8.793, 23.279], [6.061, 4.172, 14.418], [5.41, 4.671, 19.757], [3.646, 8.747, 21.324], [10.646, 2.248, 22.909], [9.033, 0.396, 13.013], [1.895, 4.913, 21.809], [1.894, 6.352, 23.333], [5.231, 1.61, 16.043], [10.34, 5.824, 14.977], [7.711, 8.882, 15.528], [2.588, 1.722, 14.535], [7.39, 4.089, 17.443], [4.449, 0.316, 14.484], [1.848, 7.698, 18.982], [8.914, 4.386, 14.734], [7.62, 5.201, 13.32], [3.311, 0.158, 12.424], [9.19, 7.3, 19.037], [2.073, 6.058, 17.367], [8.911, 9.861, 19.693], [2.536, 3.014, 12.006], [4.039, 4.422, 15.049], [5.48, 8.855, 15.305], [7.52, 2.729, 15.401], [0.786, 9.926, 12.899], [0.87, 9.368, 15.462], [3.827, 6.562, 15.298], [3.082, 9.233, 15.252]]}, "run_times": ["melt and quench of 2 cells with the learned potential PET-MAD, 64 runs (164 atoms): 2,525 to 8,018 s each on 4 vCPUs (AMD EPYC, Intel Xeon).", "r²SCAN relaxation in VASP, 128 runs (164 atoms): 1,011 to 12,956 s each on 16 vCPUs (AMD EPYC, Intel Xeon).", "HSE06 single point in VASP, 4 runs (164 atoms): 1,352 to 2,880 s each on 16 vCPUs (AMD EPYC)."]}